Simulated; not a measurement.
{"material": "Hf0.5Zr0.5O2 with Al on 12.5% of the cation sites, Si on 6.25% of the cation sites and compensating vacancies on 3.12% of the O sites, stress-free", "series": ["Hf0.5Zr0.5O2 with 2n Al on cation sites, n Si on cation sites and n anion vacancies, in a cell of 32 formula units, stress-free: the number n changes", "Fluorite oxides with 4 Al on cation sites, 2 Si on cation sites and 2 anion vacancies, in a cell of 32 formula units, stress-free: the host changes", "Hf0.5Zr0.5O2 with 4 X on cation sites, 2 Si on cation sites and 2 anion vacancies, in a cell of 32 formula units, stress-free: the element X changes", "Hf0.5Zr0.5O2 with 4 Al on cation sites, 2 X on cation sites and 2 anion vacancies, in a cell of 32 formula units, stress-free: the element X changes"], "method": "Plane-wave PAW DFT in our DFT code, with static nuclei, in a neutral periodic cell of 32 formula units, Hf13Zr13Al4Si2O62. Structures were searched with the learned potential PET-MAD, which also proposed the steps, and relaxed on r²SCAN+rVV10's forces at the k-point (¼, ¼, ¼). Values in r²SCAN, PBEsol and LDA are each relaxed again in that functional, on its own lattice, and HSE06's are single points on the r²SCAN+rVV10 structures. Energies, gaps and charges are taken on four k-points that include Γ, after a search for lower electronic states, which also tries spin in the main method, and in the others if the gap is narrow. A gap is between the last filled and the first empty level there, a defect's included. The smooth cutoff is centred at 570 eV, or 510 eV in HSE06. The cell's edges are free and its angles held, but for the monoclinic phase's own. The polar phase's long axis is a, its polar and spacer layers alternate along b, and its polar axis is c. Space groups are those of the pure oxides. Each phase was tested for a plateau by relaxing its atoms further, towards 0.001 eV/Å, and then its cell if they moved, and any fall of over 0.5 meV per formula unit was kept. The cations are in one fixed quasi-random arrangement. Coordinations are Hoppe's effective ones, with their weighted bond lengths. PET-MAD tried each compensating vacancy or guest anion on each site in turn, separately in each stress-free phase. With several such vacancies that reaches only a few of their arrangements, so a phase's lowest one may lie several to tens of meV per formula unit under the one that is given. The search for the tetragonal phase leans against forms in which Hf and Zr lose their eighth bond, and of two searches for a sevenfold phase, one that keeps it whole is preferred to one that half collapses. Two cells' levels are lined up by the mean electrostatic potential at their O atoms. There is no vibrational, surface or interface energy.", "known_errors": ["The checks against measurements give mean differences, for r²SCAN+rVV10 unless another method is named. Our marks were set beforehand. A value's is in brackets, and changes between compositions or stresses have to be within 50% of their size, with 80% going the right way.", "The polar phase's lattice constants, against measured ones of HfO2 with Ce, Y or Zr and of ZrO2: 0.6% off on 16 values (mark 1%). This met our marks.", "The HSE06 gap, against a film of Hf0.5Zr0.5O2: 6% too high on 1 value (mark 10%). This met our marks.", "The tetragonal phase's energy over the monoclinic's at 0 K, against the heats of that change in hot HfO2 and ZrO2: 28% too high on 2 values (mark 30%); the change is 98% off. This missed our marks.", "Whether the dopants with which one lab found a high remanent polarisation (Y, La, Sr, Ba, Nd, Sm and Er) favour polar over monoclinic HfO2, at 6.25%, more than those with a low one (Al, Ga, In, Mg, Co and Ni): 42 of 42 pairs go the right way. This met our marks. The order within either group wasn't tested.", "Which way HfO2's phases move with more Y, Sr, Ba, Mg or Ce, against experiment: 5 of 6 go the right way. This met our marks. The wrong one is Mg's.", "Other dopants weren't checked, nor the effects of vacancies or strain.", "VASP's r²SCAN+rVV10 differs by 6% on 23 energies (of 36 meV per formula unit on average).", "In undoped crystals, on 33 energies (of 47 meV per formula unit on average), the differences from the RPA are 6% for r²SCAN+rVV10, 33% for r²SCAN, 13% for PBEsol, 35% for LDA and 50% for HSE06.", "A doped cell's stress-free phases are searched twice, the second time harder. So a lower form may remain.", "Another quasi-random arrangement of the dopants changed 84 energies between phases by 24% on average, and 28 meV per formula unit at most."], "doubts": ["Some of these results are doubtful; see the notes after them."], "energy_over_the_polar_phase_meV_per_formula_unit": {"monoclinic (P2₁/c)": {"r²SCAN+rVV10": -80.1, "r²SCAN": -96.9, "PBEsol": -84.9, "LDA": -71.3, "HSE06": -112.9, "methods_agree_on_the_sign": "yes"}, "antipolar orthorhombic (Pbca)": {"r²SCAN+rVV10": -19.9, "r²SCAN": -14.0, "PBEsol": -16.9, "LDA": -21.6, "HSE06": -13.8, "methods_agree_on_the_sign": "yes"}, "tetragonal (P4₂/nmc)": {"r²SCAN+rVV10": -105.9, "r²SCAN": -107.1, "PBEsol": -94.4, "LDA": -98.3, "HSE06": -112.3, "methods_agree_on_the_sign": "yes"}}, "lowest_of_these": {"r²SCAN+rVV10": "tetragonal", "r²SCAN": "tetragonal", "PBEsol": "tetragonal", "LDA": "tetragonal", "HSE06": "monoclinic or tetragonal (within 2 meV)"}, "r²SCAN+rVV10_over_the_polar_phase_in_two_other_quasi_random_arrangements_searched_once_meV_per_formula_unit": ["no polar phase was found", {"monoclinic": -28.3, "antipolar": 25.2, "tetragonal": -93.7, "Pbcn": 15.7}], "changes": {"from": "Hf0.5Zr0.5O2, stress-free", "the monoclinic (P2₁/c) phase's energy over the polar phase's, in meV per formula unit": {"r²SCAN+rVV10": -41.2, "r²SCAN": -41.2, "PBEsol": -28.5, "LDA": -27.1, "HSE06": -47.3, "methods_agree_on_the_sign": "yes"}, "the antipolar orthorhombic (Pbca) phase's energy over the polar phase's, in meV per formula unit": {"r²SCAN+rVV10": -3.1, "r²SCAN": -1.0, "PBEsol": -2.9, "LDA": -5.7, "HSE06": -3.3, "methods_agree_on_the_sign": "too close to tell"}, "the tetragonal (P4₂/nmc) phase's energy over the polar phase's, in meV per formula unit": {"r²SCAN+rVV10": -159.8, "r²SCAN": -163.5, "PBEsol": -144.9, "LDA": -137.5, "HSE06": -166.5, "methods_agree_on_the_sign": "yes"}, "the polar phase's gap, in eV": {"r²SCAN+rVV10": -0.9, "r²SCAN": -0.89, "PBEsol": -0.76, "LDA": -0.8, "HSE06": -0.94, "methods_agree_on_the_sign": "yes"}, "the polar phase's last filled and first empty levels, in eV": {"HSE06": [0.1, -0.84]}}, "phases": {"polar orthorhombic (Pca2₁)": {"search": "PET-MAD relaxed 395 starts, of which 17 kept this phase, and r²SCAN+rVV10 refined 2.", "r²SCAN+rVV10": {"a_b_c_A": [5.23, 4.974, 5.017], "volume_per_cation_site_A3": 32.63, "by_element": {"Al": {"coordination": 5.3, "bond_A": 1.925, "bader_charge_e": 2.6}, "Hf": {"coordination": 6.0, "bond_A": 2.097, "bader_charge_e": 2.71}, "Zr": {"coordination": 6.3, "bond_A": 2.125, "bader_charge_e": 2.68}, "Si": {"coordination": 4.4, "bond_A": 1.699, "bader_charge_e": 3.3}, "O": {"coordination": 2.9, "bond_A": 2.032, "bader_charge_e": -1.41}}, "mean_anion_shifts_from_fluorite_A": {"tetragonal_along_a": 0.383, "polar_along_c": 0.162, "antipolar_along_c": 0.269}, "rms_shift_from_the_pure_phase_A": 0.31}, "r²SCAN": {"a_b_c_A": [5.261, 4.985, 5.031]}, "PBEsol": {"a_b_c_A": [5.217, 4.972, 5.014]}, "LDA": {"a_b_c_A": [5.153, 4.935, 4.972]}, "gap_eV": {"r²SCAN+rVV10": 3.68, "r²SCAN": 3.69, "PBEsol": 3.27, "LDA": 3.25, "HSE06": 4.78}, "lowest_sites_found": [{"what": "anion vacancy", "bonded_sites": ["Si", "Si", "Zr"], "nearest_dopant_A": 2.0, "nearest_vacancy_A": 4.8}, {"what": "anion vacancy", "bonded_sites": ["Hf", "Hf", "Hf", "Zr"], "nearest_dopant_A": 4.1, "nearest_vacancy_A": 4.8}]}, "monoclinic (P2₁/c)": {"search": "PET-MAD relaxed 291 starts, of which 189 kept this phase, and r²SCAN+rVV10 refined 15.", "r²SCAN+rVV10": {"a_b_c_A": [5.32, 5.108, 5.069], "angles_deg": [90.0, 90.0, 99.7], "volume_per_cation_site_A3": 33.94, "by_element": {"Al": {"coordination": 5.0, "bond_A": 1.885, "bader_charge_e": 2.59}, "Hf": {"coordination": 6.2, "bond_A": 2.104, "bader_charge_e": 2.72}, "Zr": {"coordination": 6.3, "bond_A": 2.121, "bader_charge_e": 2.68}, "Si": {"coordination": 4.0, "bond_A": 1.649, "bader_charge_e": 3.31}, "O": {"coordination": 2.8, "bond_A": 2.019, "bader_charge_e": -1.41}}}, "r²SCAN": {"a_b_c_A": [5.337, 5.122, 5.086], "angles_deg": [90.0, 90.0, 99.8]}, "PBEsol": {"a_b_c_A": [5.308, 5.107, 5.083], "angles_deg": [90.0, 90.0, 100.1]}, "LDA": {"a_b_c_A": [5.254, 5.075, 5.038], "angles_deg": [90.0, 90.0, 100.6]}, "gap_eV": {"r²SCAN+rVV10": 4.35, "r²SCAN": 4.35, "PBEsol": 3.77, "LDA": 3.76, "HSE06": 5.47}, "last_filled_and_first_empty_levels'_shifts_from_the_polar_phase_eV": {"HSE06": [0.01, 0.7]}, "lowest_sites_found": [{"what": "anion vacancy", "bonded_sites": ["Al", "Hf", "Si"], "nearest_dopant_A": 2.0, "nearest_vacancy_A": 2.8}, {"what": "anion vacancy", "bonded_sites": ["Al", "Hf", "Si"], "nearest_dopant_A": 2.1, "nearest_vacancy_A": 2.8}]}, "antipolar orthorhombic (Pbca)": {"search": "PET-MAD relaxed 355 starts, of which 132 kept this phase, and r²SCAN+rVV10 refined 9.", "r²SCAN+rVV10": {"a_b_c_A": [5.155, 4.951, 5.057], "volume_per_cation_site_A3": 32.26, "by_element": {"Al": {"coordination": 5.1, "bond_A": 1.901, "bader_charge_e": 2.59}, "Hf": {"coordination": 6.7, "bond_A": 2.128, "bader_charge_e": 2.73}, "Zr": {"coordination": 6.4, "bond_A": 2.132, "bader_charge_e": 2.68}, "Si": {"coordination": 4.4, "bond_A": 1.681, "bader_charge_e": 3.31}, "O": {"coordination": 2.9, "bond_A": 2.037, "bader_charge_e": -1.41}}}, "r²SCAN": {"a_b_c_A": [5.168, 4.966, 5.069]}, "PBEsol": {"a_b_c_A": [5.152, 4.95, 5.052]}, "LDA": {"a_b_c_A": [5.108, 4.908, 5.01]}, "gap_eV": {"r²SCAN+rVV10": 4.25, "r²SCAN": 4.26, "PBEsol": 3.78, "LDA": 3.79, "HSE06": 5.37}, "last_filled_and_first_empty_levels'_shifts_from_the_polar_phase_eV": {"HSE06": [-0.09, 0.5]}, "lowest_sites_found": [{"what": "anion vacancy", "bonded_sites": ["Si", "Si", "Zr"], "nearest_dopant_A": 2.0, "nearest_vacancy_A": 6.2}, {"what": "anion vacancy", "bonded_sites": ["Al", "Zr", "Zr"], "nearest_dopant_A": 2.1, "nearest_vacancy_A": 6.2}]}, "tetragonal (P4₂/nmc)": {"search": "PET-MAD relaxed 187 starts, of which 163 kept this phase, and r²SCAN+rVV10 refined 17.", "r²SCAN+rVV10": {"a_b_c_A": [5.195, 5.041, 5.001], "volume_per_cation_site_A3": 32.74, "by_element": {"Al": {"coordination": 4.6, "bond_A": 1.844, "bader_charge_e": 2.59}, "Hf": {"coordination": 6.4, "bond_A": 2.121, "bader_charge_e": 2.73}, "Zr": {"coordination": 6.3, "bond_A": 2.128, "bader_charge_e": 2.69}, "Si": {"coordination": 4.0, "bond_A": 1.656, "bader_charge_e": 3.3}, "O": {"coordination": 2.8, "bond_A": 2.018, "bader_charge_e": -1.41}}, "rms_shift_from_the_pure_phase_A": 0.4, "share_of_Hf_and_Zr_with_eight_bonds_of_those_that_vacancies_allow": 0.56}, "r²SCAN": {"a_b_c_A": [5.226, 5.055, 5.012]}, "PBEsol": {"a_b_c_A": [5.186, 5.04, 4.998]}, "LDA": {"a_b_c_A": [5.123, 4.996, 4.963]}, "gap_eV": {"r²SCAN+rVV10": 4.52, "r²SCAN": 4.55, "PBEsol": 4.01, "LDA": 3.97, "HSE06": 5.7}, "last_filled_and_first_empty_levels'_shifts_from_the_polar_phase_eV": {"HSE06": [-0.08, 0.84]}, "lowest_sites_found": [{"what": "anion vacancy", "bonded_sites": ["Al", "Hf", "Hf", "Si"], "nearest_dopant_A": 2.1, "nearest_vacancy_A": 2.6}, {"what": "anion vacancy", "bonded_sites": ["Al", "Al", "Hf", "Zr"], "nearest_dopant_A": 2.1, "nearest_vacancy_A": 2.6}]}, "non-polar orthorhombic (Pbcn)": {"search": "PET-MAD relaxed 411 starts, of which 68 kept this phase, and r²SCAN+rVV10 refined 5.", "not_found": "In r²SCAN+rVV10 it relaxed to a structure nearer to the polar phase. It ended 0.42 Å rms from the pure polar phase, with 9 atoms over 0.7 Å from its sites, and 46% of the way to the Pbcn phase. That end lies at -55.3 meV per formula unit from the polar phase."}}, "r²SCAN+rVV10_structure_of_the_polar_phase": {"cell_A": [[10.46, 0.0, 0.0], [0.0, 9.947, 0.0], [0.0, 0.0, 10.035]], "fractional_positions": {"Al": "0.0325 0.9945 0.0013; 0.5295 0.4965 0.5058; 0.4873 0.7566 0.7588; 0.7090 0.4995 0.2650", "Hf": "0.0137 0.0053 0.4949; 0.9805 0.2320 0.7553; 0.0039 0.4852 0.5194; 0.9791 0.7522 0.2469; 0.2659 0.2410 0.4947; 0.2700 0.7306 0.4986; 0.4822 0.2494 0.7458; 0.5316 0.5179 0.9842; 0.4783 0.7255 0.2465; 0.7367 0.9920 0.7469; 0.7760 0.2650 0.0126; 0.7643 0.2421 0.4961; 0.7719 0.7451 0.9932", "Zr": "0.9906 0.2443 0.2397; 0.0322 0.5148 0.9983; 0.9848 0.7470 0.7427; 0.2318 0.0050 0.2542; 0.2378 0.9995 0.7516; 0.2725 0.2483 0.0032; 0.2493 0.5122 0.7327; 0.2736 0.7373 0.9872; 0.5000 0.9886 0.0253; 0.5094 0.9981 0.5001; 0.7370 0.0157 0.2318; 0.7342 0.5174 0.7316; 0.7499 0.7388 0.4819", "Si": "0.1813 0.5308 0.2800; 0.5031 0.2718 0.2736", "O": "0.1520 0.1465 0.1268; 0.1127 0.1417 0.3751; 0.1391 0.1413 0.6247; 0.0995 0.1263 0.8797; 0.1163 0.4088 0.1799; 0.1842 0.4118 0.4169; 0.0787 0.3981 0.6832; 0.2043 0.4135 0.9239; 0.1551 0.6420 0.1392; 0.0723 0.6144 0.3689; 0.1317 0.6387 0.6175; 0.1251 0.6455 0.8702; 0.0688 0.9109 0.1600; 0.1660 0.8825 0.4038; 0.0809 0.9027 0.6608; 0.1773 0.9021 0.9223; 0.4009 0.1967 0.1671; 0.3531 0.0872 0.3958; 0.3888 0.1006 0.6379; 0.3717 0.1071 0.8940; 0.4346 0.3452 0.4052; 0.3233 0.3321 0.6736; 0.4454 0.3429 0.9243; 0.4051 0.6190 0.0953; 0.3120 0.6163 0.3252; 0.3791 0.5737 0.5770; 0.3858 0.6124 0.8438; 0.3420 0.8821 0.1392; 0.4255 0.8316 0.4157; 0.3301 0.8259 0.6710; 0.4307 0.8465 0.9048; 0.6446 0.1291 0.0818; 0.6005 0.1583 0.3487; 0.6350 0.1396 0.6326; 0.5754 0.3879 0.1829; 0.6822 0.4065 0.4274; 0.5697 0.4014 0.6611; 0.6861 0.4066 0.9055; 0.6578 0.6196 0.1184; 0.5799 0.6125 0.3660; 0.6267 0.6341 0.6072; 0.6205 0.6607 0.8608; 0.5751 0.8934 0.1830; 0.6766 0.9194 0.4190; 0.5713 0.8924 0.6720; 0.6680 0.9208 0.9247; 0.9035 0.1137 0.1029; 0.8613 0.1098 0.3623; 0.8874 0.1001 0.6199; 0.8131 0.1509 0.8502; 0.8320 0.3686 0.1818; 0.9343 0.3330 0.4198; 0.8361 0.3560 0.6551; 0.9488 0.3455 0.9326; 0.9142 0.6364 0.0973; 0.8249 0.6185 0.3396; 0.8812 0.6133 0.6069; 0.8696 0.6125 0.8608; 0.8182 0.8511 0.1651; 0.9207 0.8452 0.4206; 0.8218 0.8382 0.6642; 0.9242 0.8759 0.9072"}}, "notes_on_the_results": {"doubts": ["The cell that is listed as the polar phase is strongly distorted, and lies 26% of the way to the monoclinic phase. The other energies count from it.", "The cell that is listed as tetragonal is so only on average. It has distorted with the cell's own period, and only 56% of the Hf and Zr that could have eight bonds keep them. An undistorted tetragonal phase would lie higher."]}, "run_times": ["one phase's search with PET-MAD, and its r²SCAN+rVV10 relaxations in our DFT code, 20 runs (94 atoms): 760 to 8,747 s each on 8 vCPUs (AMD EPYC, Intel Xeon).", "tighter r²SCAN+rVV10 relaxations of the phases in our DFT code, 13 runs (94 atoms): 59 to 391 s each on 8 vCPUs (AMD EPYC, Intel Xeon).", "r²SCAN+rVV10 single points in our DFT code, with a search for lower electronic states and Bader charges (94 atoms): 2,516 s on 8 vCPUs (Intel Xeon).", "the phases, bands and saddle relaxed again in r²SCAN, in our DFT code, with steps from PET-MAD (94 atoms): 832 s on 8 vCPUs (Intel Xeon).", "tighter r²SCAN relaxations of the phases in our DFT code (94 atoms): 292 s on 8 vCPUs (AMD EPYC).", "r²SCAN single points in our DFT code, with a search for lower electronic states (94 atoms): 404 s on 8 vCPUs (Intel Xeon).", "the phases, bands and saddle relaxed again in PBEsol, in our DFT code, with steps from PET-MAD (94 atoms): 228 s on 8 vCPUs (AMD EPYC).", "tighter PBEsol relaxations of the phases in our DFT code (94 atoms): 337 s on 8 vCPUs (Intel Xeon).", "PBEsol single points in our DFT code, with a search for lower electronic states (94 atoms): 280 s on 8 vCPUs (Intel Xeon).", "the phases, bands and saddle relaxed again in LDA, in our DFT code, with steps from PET-MAD (94 atoms): 275 s on 8 vCPUs (AMD EPYC).", "tighter LDA relaxations of the phases in our DFT code (94 atoms): 312 s on 8 vCPUs (Intel Xeon).", "LDA single points in our DFT code, with a search for lower electronic states (94 atoms): 145 s on 8 vCPUs (Intel Xeon).", "HSE06 single points in our DFT code, with a search for lower electronic states (94 atoms): 36 s on one H100.", "r²SCAN+rVV10 single points in our DFT code, with a search for lower electronic states (94 atoms): 219 s on 8 vCPUs (AMD EPYC)."]}